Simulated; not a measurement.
{"formula": "La2Ni4AuSn3", "space_group": "P-4m2", "property": "optical response and colour of a metal", "method": {"name": "r²SCAN", "program": "dft", "known_error": "In our tests on 21 metals, its reflectance near 633 nm missed the measured one by 4 percentage points in the median, but by 19 to 28 in copper, TiN and AuAl₂, and in an earlier test by 38 in VN."}, "notes": ["The spectrum is that of independent particles, without local fields or spin–orbit coupling. The free electrons' damping isn't calculated, but taken as 0.1 eV. The transitions between bands are smeared by 0.1 eV, and their lifetimes, which would smooth peaks and dips, are left out.", "A reflectance is a flat surface's at normal incidence, and the colour is that of its mirror reflection in daylight. They and ε are means over polarisations. The film is free-standing and has that mean ε, and the sunlight is AM1.5G. The sphere is far smaller than the wavelength, and a value for a range is a mean over photon energy.", "r²SCAN misplaces the f levels of La, so the transitions from or to them are unreliable.", "The lowest plasmon is taken as the first energy at which ε₁ rises through zero with an ε₂ under 2, or under 5 if that zero is sharp. The strongest peak of energy loss can lie far higher. Over 8 eV ε₁ often grazes zero, so the plasmon can be many eV wide, and another zero could have counted. Its energy hasn't been tested against measurement."], "values": {"unscreened_plasma_energy_of_free_electrons_eV": 3.82, "least_unscreened_plasma_energy_over_polarisations_eV": 2.65, "polarisation_of_plasmon_and_onset": "across c", "lowest_plasmon_eV": 12.92, "interband_onset_eV": null, "reflectance_percent": {"450 nm": 42, "550 nm": 47, "633 nm": 56, "650 nm": 57}, "permittivity_at_633_nm": {"ε1": -4.7, "ε2": 15}, "interband_ε2": {"0.5 eV": 63, "0.75 eV": 32, "1 eV": 25, "1.25 eV": 19, "1.5 eV": 20, "2 eV": 14, "3 eV": 9.3, "5 eV": 8.4}, "plasmonic_quality_−ε1/ε2_at_633_nm": 0.32, "colour_CIELAB": {"L*": 75, "a*": 5, "b*": 8, "C*": 9}, "sunlight_absorbed_by_an_opaque_piece_percent": 44, "daylight_through_a_10_nm_film_percent": 36, "width_of_hyperbolic_range_eV": 0.0, "absorption_of_a_small_sphere_in_water_um2_per_um3": {"400 to 700 nm": 22, "700 to 1350 nm": 6.7}, "mean_interband_ε2_from_800_to_2500_nm": 28}, "structure": {"cell": {"a": 4.458, "c": 10.043}, "sites": [["La", "2g", 0, 0.5, 0.2471], ["Ni", "1a", 0, 0, 0], ["Ni", "1b", 0.5, 0.5, 0], ["Ni", "2g", 0, 0.5, 0.6277], ["Au", "1c", 0.5, 0.5, 0.5], ["Sn", "1d", 0, 0, 0.5], ["Sn", "2g", 0, 0.5, 0.8771]], "relaxed_in": "r²SCAN", "starting_structure": "a calculated one from the Alexandria database"}, "ground_state": {"method": "r²SCAN", "program": "dft", "energy_above_hull_meV_per_atom": 57, "magnetic_order": "none"}, "notes_on_the_results": {"notes": ["The free electrons' plasma energy is 3.82 eV (4.3 across c and 2.7 along c). The plasmon is given for light polarised across c, where the crystal conducts best. That polarisation's ε₁ first rises through zero at 3.10 eV, but with an ε₂ of 8.6 that is too damped to count as a plasmon. The lowest zero that is sharp, or has little loss, is the plasmon at 12.92 eV.", "Up to 8 eV, the mean ε₂ of the transitions between bands has a local peak of 11 at 3.9 eV. For light polarised across c, the ε₂ of the transitions between bands is already over 1 at 0.3 eV, the lowest energy that is looked at, so no onset is given. A clear window, in which it stays under 1 just above the plasmon, is looked for only where the plasmon lies under 5 eV.", "At 633 nm, depending on the polarisation, it reflects 57% across c and 52% along c, a contrast of 5 points.", "Between 0.5 and 5 eV, a small sphere of it in water absorbs with its most prominent peak at 3.14 eV, where its cross-section for each volume is 31 μm² per μm³ and ε is 0.33 + 8.3i for the polarisation that absorbs most. By 5 eV that cross-section has risen further, to 57. The sphere's plasmon needs ε₁ near −3.5 and a small ε₂.", "From 2.27 eV to 3.09 eV, ε₁ is negative for one polarisation and positive for another, and that is the widest of several such stretches. But to count as hyperbolic it has to be larger in size than ε₂ in both, and no such range is 0.05 eV wide. Within that stretch it comes nearest at 2.38 eV, where ε is −2.0 + 11i across c and 1.5 + 8.3i along c."]}, "run_times": {"this_property": ["r²SCAN single point with independent-particle optics (10 atoms, 294 k-points, 147-point k-mesh for the optics, 183 bands, k·p interpolation between the k-points): 3.4 min on 4 vCPUs (Intel Xeon)."]}}